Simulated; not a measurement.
{"formula": "Mg2SnSiAs4", "space_group": "I-4", "property": "electronic permittivity and Born charges", "method": {"name": "HSE06 perturbation theory, with the ions held, on the structure from r²SCAN+rVV10", "program": "dft", "known_error": "In our tests of HSE06 on 19 crystals without moments, the electronic permittivity was typically 2% from the measured one, and at worst 35% too low."}, "notes": ["The indices and the reflectance, at normal incidence, hold well below the gap and above the vibrations, and the polarisability is by Clausius and Mossotti's relation. A single permittivity is a mean over directions, and the single index and the reflectance follow from the mean electronic permittivity. The principal indices are listed lowest first, and the birefringence is their spread.", "Tensors have x along a and y in the plane of a and b, and a Born tensor is that of the atom at its site's listed position, with a row for each direction of the field. An element's sites are numbered in the structure's order.", "The structure's stability wasn't tested in HSE06.", "The values leave out spin–orbit coupling.", "The remaining notes are on the crystal's structure and ground state.", "The gap in r²SCAN+rVV10 is typically 20 to 30% too narrow, by our tests."], "values": {"electronic_permittivity": 8.88, "refractive_index": 2.98, "principal_refractive_indices": [2.948, 2.948, 3.042], "birefringence": 0.094, "reflectance_below_the_gap": 0.247, "electronic_polarisability_Å3_per_formula_unit": 34.9, "electronic_permittivity_tensor": [[8.69, 0, 0], [0, 8.69, 0], [0, 0, 9.25]], "born_charges_e": [{"site": "Mg1", "mean": 1.86, "tensor": [[1.97, -0.24, 0], [0.24, 1.97, 0], [0, 0, 1.64]]}, {"site": "Mg2", "mean": 1.9, "tensor": [[2.1, 0.36, 0], [-0.36, 2.1, 0], [0, 0, 1.49]]}, {"site": "Sn", "mean": 2.4, "tensor": [[2.3, 0.38, 0], [-0.38, 2.3, 0], [0, 0, 2.62]]}, {"site": "Si", "mean": 2.07, "tensor": [[2.0, -0.84, 0], [0.84, 2.0, 0], [0, 0, 2.19]]}, {"site": "As", "mean": -2.06, "tensor": [[-2.14, 0.24, -0.03], [0.07, -2.05, 0.23], [0.13, 0.32, -1.98]]}]}, "structure": {"cell": {"a": 5.98, "c": 11.289}, "sites": [["Mg", "2a", 0, 0, 0], ["Mg", "2c", 0, 0.5, 0.25], ["Sn", "2b", 0, 0, 0.5], ["Si", "2d", 0, 0.5, 0.75], ["As", "8g", 0.2298, 0.268, 0.8665]], "relaxed_in": "r²SCAN+rVV10", "starting_structure": "a calculated one from the Open Quantum Materials Database"}, "ground_state": {"method": "r²SCAN+rVV10", "program": "dft", "energy_above_hull_meV_per_atom": 3, "magnetic_order": "none"}, "run_times": {"this_property": ["HSE06 single point (8 atoms, 3×3×3 k-mesh): 19 s on 16 vCPUs (AMD EPYC).", "HSE06 DFPT permittivity and Born charges with their ground state (8 atoms, 3×3×3 k-mesh, 4×4×4 k-mesh for the field's response in a reduced basis, 2×2×2 k-mesh for the exact exchange in that response): 9.1 min on 32 vCPUs (AMD EPYC).", "Together these used 4.9 vCPU-hours."]}}